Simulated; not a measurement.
{"formula": "ScInO3", "space_group": "Pnma", "property": "surface energy and band edges", "of": {"face": "(1 0 0)", "termination": "2 O, with O at 0.48 Å beneath it as cut"}, "method": {"name": "r²SCAN on a slab, with HSE06 for the band edges that are marked so", "program": "dft", "known_error": "In our tests on ten faces, ionisation energies were on average 0.4 eV off in HSE06 and 0.8 in r²SCAN, and up to 1.1 and 1.7 too low (MgO), and seven faces' affinities 0.3 and 0.4 eV off on average, and up to 0.9 and 1.2; the surface energy is untested."}, "notes": ["The band edges are the crystal's own, and leave out the face's states in the gap.", "The cut breaks 13.9 Sc–O (2.17 to 2.53 Å) and 9.3 In–O (2.11 Å) bonds per nm², for the two new faces together.", "The slab is bare and stoichiometric. A learned potential (PET-OMat) chose its cut and starting positions, from which r²SCAN relaxed it, with its middle held. A reconstruction may have been missed.", "The remaining notes are on the crystal's structure and ground state.", "The gap in r²SCAN is typically 20 to 30% too narrow, by our tests."], "caution": "Some of these results are doubtful; see the notes after them.", "structure": {"cell": {"a": 5.539, "b": 8.197, "c": 5.263}, "sites": [["Sc", "4c", 0.0527, 0.25, 0.4791], ["In", "4a", 0, 0, 0], ["O", "4c", 0.4036, 0.25, 0.6642], ["O", "8d", 0.1839, 0.5872, 0.6797]], "relaxed_in": "r²SCAN", "starting_structure": "a guess, made by putting other elements into a known structure and scaling its cell", "slab": {"atoms": 60, "thickness_A": 16.6, "surface_cell": {"a": 5.26, "b": 8.2, "gamma": 90.0}}}, "values": {"surface_energy_J_per_m2": null, "ionisation_energy_eV": 6.1, "electron_affinity_eV": 2.52, "ionisation_energy_hse06_eV": 6.67, "electron_affinity_hse06_eV": 2.23, "gap_at_face_eV": 2.27, "empty_surface_states_below_conduction_bottom_eV": 1.3, "tensile_surface_stress_averaged_over_directions_N_per_m": 1.5, "outer_atoms_move_out_from_slab_middle_A": {"O": -0.27}}, "ground_state": {"method": "r²SCAN", "program": "dft", "energy_above_hull_meV_per_atom": 141, "magnetic_order": "none"}, "notes_on_the_results": {"notes": ["Relaxed in a learned potential, the crystal would itself distort in this face's cell. That may have lowered the surface energy by up to 0.27 J/m², so it isn't given as a value. The slab's free planes may have distorted too, so its other values are less sure.", "The remaining notes are on the crystal's structure and ground state.", "Another structure of this formula, one from OQMD in space group R-3, lies 103 meV per atom below the crystal."]}, "run_times": {"this_property": ["The learned potential PET-OMat, first guess at the structure, which DFT may not use (20 atoms): 15 s on 4 vCPUs (AMD EPYC).", "The learned potential PET-OMat, screening and relaxations of candidate slabs, 4 runs (at most 128 atoms): from 2.7 min (1 face) to 19 min (12 faces) on 16 vCPUs (AMD EPYC), summing to 32 min.", "r²SCAN relaxation in a fixed cell, 6 runs (cell with vacuum): from 24 s (40 atoms, 8 k-points, 5 steps) to 2.2 min (120 atoms, 6 k-points, 11 steps) on 16 vCPUs (AMD EPYC), summing to 6.0 min.", "r²SCAN single point, 12 runs: from 20 s (20 atoms, 880 k-points) to 6.9 min (120 atoms, 64 k-points, cell with vacuum) on 16 vCPUs (AMD EPYC), summing to 16 min.", "r²SCAN single point, 7 runs: from 9 s (20 atoms, 48 k-points) to 31 s (40 atoms, 12 k-points, cell with vacuum) on 4 vCPUs (AMD EPYC), summing to 1.8 min.", "r²SCAN single point with band energies, 3 runs (cell with vacuum): from 55 s (60 atoms, 12 k-points, bands at 22 k-points) to 2.0 min (100 atoms, 12 k-points, bands at 18 k-points) on 16 vCPUs (AMD EPYC), summing to 4.8 min.", "r²SCAN single point with band energies, 2 runs (20 atoms, bands at 1 k-point): 5 s (24 k-points) and 6 s (32 k-points) on 4 vCPUs (AMD EPYC).", "HSE06 single point with band energies (20 atoms, 24 k-points, bands at 2 k-points): 12 s on 16 vCPUs (AMD EPYC).", "HSE06 single point, 2 runs (cell with vacuum): 60 s (40 atoms, 6 k-points) and 2.2 min (80 atoms, 4 k-points) on 16 vCPUs (AMD EPYC).", "Together these used 17 vCPU-hours.", "These runs were for 5 cuts of its faces together."]}}